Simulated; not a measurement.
{"formula": "La6MgZn", "space_group": "I4/mmm", "property": "plasma frequency and Fermi velocity", "method": {"name": "r²SCAN", "program": "The DFT code and BoltzTraP2 26.3.1", "known_error": "In our tests on 28 metals, its plasma frequencies missed the measured ones by 13% in the median and were mostly too high, most of all in the magnets Fe and FeSn, at 1.7 and 2.6 times the measured."}, "notes": ["BoltzTraP2 interpolated the bands from 676 irreducible k-points. The sums over the Fermi surface are at 300 K, without spin–orbit coupling. The plasma frequency is Drude's, unscreened. All electrons are taken to have one mean free path λ, which isn't calculated. Correlations that make electrons heavier are left out.", "These are the figures of the magnetic order that is given, and can change much with that order.", "The remaining notes are on the crystal's structure and ground state.", "r²SCAN can give a metal moments that are too large, or that the real one lacks, and can choose the wrong order."], "structure": {"cell": {"a": 5.504, "c": 17.832}, "sites": [["La", "4e", 0, 0, 0.2491], ["La", "8g", 0, 0.5, 0.1053], ["Mg", "2a", 0, 0, 0], ["Zn", "2b", 0, 0, 0.5]], "relaxed_in": "r²SCAN", "starting_structure": "a calculated one from the Alexandria database"}, "values": {"plasma_frequency_eV": 2.88, "rms_fermi_velocity_1e5_m_per_s": 3.88, "resistivity_times_mean_free_path_1e-16_ohm_m2": 24.6, "lowest_plasma_frequency_eV": 1.53, "highest_plasma_frequency_eV": 3.36, "resistivity_times_mean_free_path_along_best_axis_1e-16_ohm_m2": 18.2, "resistivity_times_mean_free_path_along_worst_axis_1e-16_ohm_m2": 80.1}, "ground_state": {"method": "r²SCAN", "program": "dft", "energy_above_hull_meV_per_atom": 20, "magnetic_order": "antiferromagnetic"}, "notes_on_the_results": {"notes": ["The plasma frequency is 3.36 eV in the ab plane and 1.53 along c, with a root mean square of 2.88. On their own k-mesh, these sums have 0.72 states per eV and atom at the Fermi level.", "The resistivity times λ is 18.2 × 10⁻¹⁶ Ω m² in the ab plane and 80.1 along c, with a harmonic mean of 24.6."]}, "run_times": {"this_property": ["r²SCAN single point with band energies, 9 runs (16 atoms, 243 k-points, spin-polarised): from 53 s (bands at 26 k-points) to 3.3 min (bands at 676 k-points) on 16 vCPUs (AMD EPYC), summing to 17 min.", "BoltzTraP2, band interpolation and Boltzmann transport, 5 runs (16 atoms, 28 bands): from 4 s (26 irreducible k-points) to 8 s (676 irreducible k-points) on 4 vCPUs, summing to 26 s.", "Together these used 4.6 vCPU-hours."]}}